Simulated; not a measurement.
{"formula": "C12H17MnN3", "space_group": "P-1", "property": "effective masses", "method": {"name": "r²SCAN+rVV10 without spin–orbit coupling or phonons, as the bare bands' conductivity masses, averaged over each edge's carriers at 300 K", "program": "The DFT code and BoltzTraP2 26.3.1"}, "notes": ["A carrier's mass is the harmonic mean over directions.", "The distance to the next band is the least at one k-point, among the states within 0.1 eV of the edge.", "The moments are held in their order, which a real crystal may have lost at 300 K. Another order, even of nearly the same energy, can halve or double a heavy mass.", "Values are capped at 50 mₑ. A heavier mass is only rough, and the interpolation's noise can make it far too light.", "Coordinates of k are in the reciprocal axes of the conventional cell.", "The remaining notes are on the crystal's structure and ground state.", "Without a U, the gap in r²SCAN+rVV10 of a compound with moments on an open d shell can be several times too narrow.", "r²SCAN+rVV10 can choose the wrong magnetic order, or give one to a crystal that really has none."], "caution": "Some of these results are doubtful; see the notes after them.", "structure": {"cell": {"a": 7.93, "b": 8.844, "c": 9.184, "alpha": 78.08, "beta": 67.36, "gamma": 82.25}, "sites": [["N", "2i", 0.0126, 0.3149, 0.2209], ["N", "2i", 0.1633, 0.6208, 0.928], ["N", "2i", 0.2887, 0.7718, 0.6684], ["H", "2i", 0.0516, 0.0607, 0.8732], ["H", "2i", 0.0967, 0.8542, 0.3882], ["H", "2i", 0.1326, 0.138, 0.3464], ["H", "2i", 0.1304, 0.3243, 0.3854], ["H", "2i", 0.1046, 0.315, 0.6469], ["H", "2i", 0.1957, 0.6744, 0.4524], ["H", "2i", 0.1974, 0.9811, 0.5573], ["H", "2i", 0.2618, 0.7801, 0.0142], ["H", "2i", 0.3144, 0.0356, 0.9967], ["H", "2i", 0.3208, 0.5831, 0.0689], ["H", "2i", 0.387, 0.8782, 0.4317], ["H", "2i", 0.4033, 0.4434, 0.6238], ["H", "2i", 0.4382, 0.9188, 0.7175], ["H", "2i", 0.4098, 0.2775, 0.1438], ["H", "2i", 0.4318, 0.2041, 0.4224], ["H", "2i", 0.4701, 0.4283, 0.2116], ["H", "2i", 0.4641, 0.7319, 0.1619], ["Mn", "2i", 0.1388, 0.3754, 0.9663], ["C", "2i", 0.048, 0.247, 0.3648], ["C", "2i", 0.1271, 0.784, 0.4892], ["C", "2i", 0.1488, 0.6963, 0.7869], ["C", "2i", 0.1618, 0.1371, 0.8356], ["C", "2i", 0.1907, 0.2701, 0.715], ["C", "2i", 0.2551, 0.8651, 0.5308], ["C", "2i", 0.2991, 0.124, 0.901], ["C", "2i", 0.3047, 0.669, 0.9701], ["C", "2i", 0.3469, 0.3392, 0.7042], ["C", "2i", 0.414, 0.2493, 0.8201], ["C", "2i", 0.453, 0.8012, 0.6911], ["C", "2i", 0.4836, 0.6847, 0.8262]], "relaxed_in": "r²SCAN+rVV10", "starting_structure": "a measured one from the Crystallography Open Database"}, "values": {"electron_mass_mₑ": "over 50", "electron_masses_by_direction_mₑ": {"at 17° from the normal to the ab plane": "over 50", "at 18° from [110]": "over 50", "at 20° from the normal to the bc plane": "over 50"}, "electron_density_of_states_mass_mₑ": 16, "effective_density_of_conduction_states_at_300_K_per_cm3": 1.5e+21, "conduction_bottom_at": "zone-boundary point k = (0, 0, 0.5)", "distance_to_the_next_conduction_band_of_its_spin_eV": 0.19, "hole_mass_mₑ": "over 50", "hole_masses_by_direction_mₑ": {"at 4° from [10−1]": "over 50", "at 9° from b": "over 50", "at 13° from [101]": "over 50"}, "hole_density_of_states_mass_mₑ": 19, "effective_density_of_valence_states_at_300_K_per_cm3": 2e+21, "valence_top_at": "zone-boundary point k = (0.5, 0.5, 0.5)", "distance_to_the_next_valence_band_of_its_spin_eV": 0.22}, "ground_state": {"method": "r²SCAN+rVV10", "program": "dft", "energy_above_hull_meV_per_atom": 163, "magnetic_order": "antiferromagnetic"}, "notes_on_the_results": {"notes": ["Electrons, whose edge lies at the zone-boundary point k = (0, 0, 0.5): 63 mₑ at 17° from the normal to the ab plane, 90 at 18° from [110] and 310 at 20° from the normal to the bc plane, with a harmonic mean of 99. Their density-of-states mass, with all bands and valleys, is 15.6 mₑ. At the edge's own wavevector, the next band of its spin lies 0.25 eV higher. Among the states within 0.1 eV of the edge, that vertical distance falls to about 0.19 eV.", "Holes, whose edge lies at the zone-boundary point k = (0.5, 0.5, 0.5): 67 mₑ at 4° from [10−1], 150 at 9° from b and 1600 at 13° from [101], with a harmonic mean of 130. Their density-of-states mass, with all bands and valleys, is 18.8 mₑ. At the edge's own wavevector, the next band of its spin lies 0.25 eV lower. Among the states within 0.1 eV of the edge, that vertical distance falls to about 0.22 eV.", "The remaining notes are on the crystal's structure and ground state.", "Its volume ends 6% smaller than in the measured structure from which it began. The calculation leaves out thermal and zero-point expansion."], "on_the_method": {"known_error": "We have no test on magnets or on crystals of molecules or on bands as narrow as its electrons' and holes', whose masses depend strongly on the functional, and whose real carriers often hop as small polarons."}}, "run_times": {"this_property": ["r²SCAN+rVV10 single point with band energies, 4 runs (66 atoms, 80 k-points, spin-polarised): from 99 s (bands at 40 k-points) to 7.0 min (bands at 320 k-points) on 16 vCPUs, summing to 14 min.", "BoltzTraP2, band interpolation and Boltzmann transport (66 atoms, 10 bands, 50 irreducible k-points): 3 s on 4 vCPUs (AMD EPYC).", "Together these used 3.8 vCPU-hours."]}}